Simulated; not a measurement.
{"formula": "Ba3Si4P6", "space_group": "P2_1/m", "property": "Seebeck coefficient against doping and temperature", "of": {"carriers": "holes"}, "method": {"name": "Boltzmann equation at a constant relaxation time, on HSE06's bands with spin–orbit coupling, as our own script fitted them to its levels and r²SCAN's", "program": "The DFT code and BoltzTraP2 26.3.1", "known_error": "In our tests on 16 doped crystals with gaps under 1 eV in r²SCAN, it missed 66 measured coefficients by 20 μV/K in the median, and nine in ten by under 70. Our checks add no k-points between the lines that a note describes, so a value can occasionally be off by several times what they show, above all where many bands cross near an edge, as in a supercell."}, "notes": ["Each mass is that of one parabolic band with as many holes and the same conductivity or Seebeck coefficient.", "The values without an axis are for grains of all orientations side by side. In so low a symmetry the axes are the conductivity's principal ones, which are found anew at each doping and temperature.", "While one sign of carrier conducts, the coefficient depends on how the relaxation time changes with energy, and not on its length. The second set of values has scattering in proportion to the density of states, which in doped crystals missed measurements by more, nearly always falling short, and sometimes had the wrong sign.", "Doping only moves the Fermi level in the static crystal's bands, which is crude at 10²¹ per cm³. Phonon drag and polarons are left out, and whether the crystal can be so doped or so heated isn't calculated."], "caution": "Some of these results are doubtful; see the notes after them.", "values": {"net_doping_per_cm3": [1e+18, 1e+19, 1e+20, 1e+21], "seebeck_coefficient_microvolt_per_K": {"300 K": [408, 220, 93, 39], "600 K": [534, 340, 176, 70], "900 K": [594, 420, 237, 96]}, "seebeck_coefficient_with_scattering_by_density_of_states_microvolt_per_K": {"300 K": [348, 160, 15, 1], "600 K": [442, 246, 74, 14], "900 K": [491, 313, 130, 26]}, "seebeck_coefficient_by_axis_microvolt_per_K": {"best conducting": {"300 K": [401, 229, 109, 51], "600 K": [561, 368, 204, 87], "900 K": [645, 452, 267, 112]}, "second": {"300 K": [417, 211, 82, 22], "600 K": [513, 319, 155, 46], "900 K": [559, 392, 210, 75]}, "third": {"300 K": [406, 217, 79, 11], "600 K": [516, 321, 146, 28], "900 K": [532, 384, 197, 52]}}, "conductivity_over_relaxation_time_1e18_per_ohm_m_s": {"300 K": [0.052, 0.5, 4.0, 21], "600 K": [0.04, 0.39, 3.4, 21], "900 K": [0.032, 0.31, 2.8, 19]}, "conductivity_over_relaxation_time_by_axis_1e18_per_ohm_m_s": {"best conducting": {"300 K": [0.058, 0.56, 5.1, 41], "600 K": [0.051, 0.51, 4.8, 40], "900 K": [0.046, 0.45, 4.4, 37]}, "second": {"300 K": [0.057, 0.55, 4.1, 15], "600 K": [0.04, 0.39, 3.2, 14], "900 K": [0.028, 0.27, 2.4, 13]}, "third": {"300 K": [0.04, 0.39, 2.9, 7.9], "600 K": [0.03, 0.29, 2.3, 7.7], "900 K": [0.021, 0.2, 1.7, 7.1]}}, "undoped_seebeck_coefficient_microvolt_per_K": {"600 K": -258, "900 K": -253}, "undoped_seebeck_coefficient_with_scattering_by_density_of_states_microvolt_per_K": {"600 K": -132, "900 K": -237}, "undoped_seebeck_coefficient_by_axis_microvolt_per_K": {"best conducting": {"600 K": -753, "900 K": -600}, "second": {"600 K": 636, "900 K": 500}, "third": {"600 K": 335, "900 K": 171}}, "undoped_conductivity_over_relaxation_time_1e18_per_ohm_m_s": {"600 K": 0.00012, "900 K": 0.0076}, "undoped_conductivity_over_relaxation_time_by_axis_1e18_per_ohm_m_s": {"best conducting": {"600 K": 0.00022, "900 K": 0.015}, "second": {"600 K": 7.6e-05, "900 K": 0.0048}, "third": {"600 K": 6.7e-05, "900 K": 0.0033}}, "undoped_carriers_of_each_sign_per_cm3": {"600 K": 1200000000000000.0, "900 K": 8.3e+16}, "fermi_level_below_the_valence_band_top_eV": {"300 K": [-0.06, 0.01, 0.12, 0.33], "600 K": [-0.18, -0.06, 0.08, 0.31], "900 K": [-0.35, -0.17, 0.03, 0.29]}, "conductivity_mass_in_electron_masses": {"300 K": [0.55, 0.56, 0.7, 1.3], "600 K": [0.7, 0.71, 0.83, 1.4], "900 K": [0.91, 0.91, 1.0, 1.5]}, "seebeck_mass_in_electron_masses": {"300 K": [0.51, 0.53, 0.71, 1.3], "600 K": [0.69, 0.7, 0.84, 1.2], "900 K": [0.86, 0.87, 0.94, 1.1]}, "highest_power_factor_over_relaxation_time_1e10_W_per_m_K2_s": {"300 K": 4.3, "600 K": 12, "900 K": 20}, "doping_at_that_power_factor_per_cm3": {"300 K": 2e+20, "600 K": 3e+20, "900 K": 4e+20}, "seebeck_coefficient_at_that_power_factor_microvolt_per_K": {"300 K": 73, "600 K": 119, "900 K": 143}, "with_a_coefficient_of_at_least_100_microvolt_per_K": {"highest_power_factor_over_relaxation_time_1e10_W_per_m_K2_s": {"300 K": 3.3}, "doping_at_that_power_factor_per_cm3": {"300 K": 8e+19}, "seebeck_coefficient_at_that_power_factor_microvolt_per_K": {"300 K": 101}}, "gap_of_these_bands_eV": 1.08}, "structure": {"cell": {"a": 7.548, "b": 7.334, "c": 11.597, "beta": 99.36}, "sites": [["Ba", "2e", 0.0016, 0.25, 0.0062], ["Ba", "2e", 0.4124, 0.25, 0.6481], ["Ba", "2e", 0.9083, 0.25, 0.6371], ["Si", "2e", 0.3228, 0.25, 0.2974], ["Si", "2e", 0.8261, 0.25, 0.2974], ["Si", "4f", 0.4773, 0.5785, 0.9097], ["P", "2e", 0.1036, 0.25, 0.413], ["P", "2e", 0.6031, 0.25, 0.4133], ["P", "4f", 0.2024, 0.5022, 0.8178], ["P", "4f", 0.2936, 0.0023, 0.1822]], "relaxed_in": "r²SCAN", "starting_structure": "a measured one from the Crystallography Open Database"}, "ground_state": {"method": "r²SCAN", "program": "dft", "energy_above_hull_meV_per_atom": 0, "magnetic_order": "none"}, "notes_on_the_results": {"notes": ["The bands are r²SCAN's, corrected by a fit to HSE06's own levels at 35 k-points. Near the edges the fit misses a point that is left out of it by about 2 meV, on average.", "The bands have a gap of 1.08 eV, against a gap of 0.69 eV in r²SCAN with spin–orbit coupling.", "Within 0.3 eV of their top, the valence bands have maxima at the zone-boundary point k = (0, 0, 0.5) (one valley). Here k is in the reciprocal axes of the conventional cell. Valleys with a barrier of under 15 meV between them count as one. Where two bands cross, the interpolation can make the crossing look like a valley.", "The sums count the calculated bands' states within 1.2 eV of the band edges, with BoltzTraP2's limit on the Fermi function's argument (fd._FD_XMAX) set to 60. For the second set, our script finds the mean squared velocity at each energy in bins of 0.005 meV, on up to eight randomly shifted k-meshes.", "BoltzTraP2 interpolated the bands from 791 k-points that symmetry leaves distinct, and misses further points near the edges by about 1 meV. The crystal's lattice planes lie up to 11.4 Å apart, so each k-point near a band edge was put on a line of 16 across the zone, at right angles to those planes. As a check, the sums were repeated with lines of half as many, and with a Fourier series that is smoother from one line to the next, each time with other random shifts. That changes the given tables of Seebeck coefficients and conductivities by 2% or less, with a coefficient's size taken as at least 86 μV/K and at most 500.", "The undoped crystal's own electrons and holes change the coefficient by 10 μV/K or more up to 10¹⁸ per cm³ at 900 K, and the second set's often at heavier doping and lower temperature too. Those values hang on the gap, and on giving electrons and holes the same relaxation time.", "The undoped values hang on the gap, and the coefficient above all on the assumption that electrons and holes have the same relaxation time. At 600 and 900 K they hold only for a perfect crystal, since a real one's defects can outnumber so few carriers. At 300 K so few carriers cross the gap that they aren't given.", "The highest power factor is sought among the dopings of 10¹⁷ to 10²¹ per cm³ that give the coefficient the carriers' own sign, and leave the Fermi level within 0.5 eV of the gap. At 300 K its coefficient is under 100 μV/K in size, so the carriers' own conduction of heat would leave a poor thermoelectric.", "The remaining notes are on the crystal's structure and ground state.", "At its size, the gap in r²SCAN is typically 20 to 40% too narrow, by our tests, and can be under half the real one."]}, "run_times": {"this_property": ["r²SCAN+SOC single point with band energies, 11 runs (26 atoms, 36 k-points): from 29 s (bands at 5 k-points) to 5.0 min (bands at 93 k-points) on 16 vCPUs, summing to 29 min.", "Gaussian-process model of a hybrid's correction to the bands, 3 runs: 1 to 2 s each on 4 vCPUs (AMD EPYC), summing to 5 s.", "HSE06+SOC single point with band energies, 3 runs (26 atoms, 8 k-points, light settings): from 3.5 min (bands at 9 k-points) to 6.0 min (bands at 12 k-points) on 32 vCPUs (AMD EPYC), summing to 13 min.", "BoltzTraP2, band interpolation and Boltzmann transport, 3 runs (26 atoms, 16 bands): from 9 s (397 irreducible k-points) to 14 s (791 irreducible k-points) on 4 vCPUs (AMD EPYC), summing to 36 s.", "BoltzTraP2, band interpolation and search for valleys (26 atoms, 16 bands, 239 irreducible k-points): 2 s on 4 vCPUs (AMD EPYC).", "Together these used 15 vCPU-hours."]}}